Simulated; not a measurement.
{"formula": "Fe3Co", "space_group": "I4/mmm", "property": "surface energy and work function", "of": {"face": "(1 0 0)", "termination": "Fe3Co, with Fe3Co at 2.01 Å beneath it as cut"}, "method": {"name": "r²SCAN on a slab", "program": "dft", "known_error": "In our r²SCAN tests on four faces of Fe and Ni, work functions were 0.25 to 1.0 eV too low, and Fe's mean surface energy matched measurement; other magnets' are untested."}, "notes": ["The slab was started in the crystal's magnetic order, and no other was tried at the face.", "The surface stress is rough: in our test on one face of a metal, it went from 0.8 to 1.9 N/m with the mesh and the thickness.", "The moments are sizes, for each element's outermost atoms, however deep those lie. Each is within a sphere whose radius is about 0.4 of its atom's shortest bond, so a change in that bond at the face changes the value by that alone.", "The cut breaks 35.1 Fe–Co (2.45 to 2.84 Å) and 35.1 Fe–Fe (2.45 to 2.84 Å) bonds per nm², for the two new faces together.", "The slab is bare and stoichiometric. A learned potential (PET-OMat) chose its cut and starting positions, from which r²SCAN relaxed it. A reconstruction may have been missed, and no other thickness was tried.", "The remaining notes are on the crystal's structure and ground state.", "r²SCAN puts the magnetic metals Cr, Fe and Co too low in energy beside many of their compounds, so one that has been made can seem unstable, most of all where that element is among its competing phases.", "r²SCAN can give a metal moments that are too large, or that the real one lacks, and can choose the wrong order."], "caution": "The crystal's structure or ground state is in some doubt; see the notes after the results.", "values": {"surface_energy_J_per_m2": 2.63, "work_function_eV": 4.89, "tensile_surface_stress_averaged_over_directions_N_per_m": 2.0, "outer_atoms_move_out_from_slab_middle_A": {"Fe": {"least": -0.04, "greatest": 0.09}, "Co": -0.1}, "moment_within_spheres_of_topmost_atoms_μB": {"Fe": 3.0, "Co": 1.96}, "their_moment_within_spheres_in_the_crystal_μB": {"Fe": 2.8, "Co": 1.95}}, "structure": {"cell": {"a": 4.018, "c": 11.35}, "sites": [["Fe", "4c", 0, 0.5, 0], ["Fe", "4d", 0, 0.5, 0.25], ["Fe", "4e", 0, 0, 0.1237], ["Co", "4e", 0, 0, 0.3742]], "relaxed_in": "r²SCAN", "starting_structure": "a calculated one from the Alexandria database", "slab": {"atoms": 48, "thickness_A": 12.1, "surface_cell": {"a": 4.02, "b": 11.35, "gamma": 90.0}}}, "ground_state": {"method": "r²SCAN", "program": "dft", "energy_above_hull_meV_per_atom": 11, "magnetic_order": "ferromagnetic"}, "notes_on_the_results": {"notes": ["The remaining notes are on the crystal's structure and ground state.", "Another structure of this formula, one from the Materials Project in space group P4/mmm, lies 6 meV per atom below the crystal."]}, "run_times": {"this_property": ["The learned potential PET-OMat, first guess at the structure, which DFT may not use (8 atoms): 9 s on 4 vCPUs (AMD EPYC).", "The learned potential PET-OMat, screening and relaxations of candidate slabs, 3 runs (at most 96 atoms): from 34 s (1 face) to 2.3 min (14 faces) on 16 vCPUs (AMD EPYC), summing to 3.8 min.", "r²SCAN relaxation in a fixed cell, 5 runs (spin-polarised, cell with vacuum): from 83 s (16 atoms, 81 k-points, 5 steps) to 4.4 min (48 atoms, 36 k-points, 5 steps) on 16 vCPUs, summing to 14 min.", "r²SCAN single point, 9 runs (spin-polarised): from 58 s (8 atoms, 2,352 k-points) to 5.0 min (48 atoms, 70 k-points, cell with vacuum) on 16 vCPUs (Intel Xeon), summing to 22 min.", "Together these used 11 vCPU-hours.", "These runs were for 5 cuts of its faces together."]}}